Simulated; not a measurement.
{"formula": "Pt3Si2", "space_group": "Cmcm", "property": "optical response and colour of a metal", "method": {"name": "r²SCAN", "program": "dft", "known_error": "In our tests on 21 metals, its reflectance near 633 nm missed the measured one by 4 percentage points in the median, but by 19 to 28 in copper, TiN and AuAl₂, and in an earlier test by 38 in VN."}, "notes": ["The spectrum is that of independent particles, without local fields or spin–orbit coupling. The free electrons' damping isn't calculated, but taken as 0.1 eV. The transitions between bands are smeared by 0.1 eV, and their lifetimes, which would smooth peaks and dips, are left out.", "A reflectance is a flat surface's at normal incidence, and the colour is that of its mirror reflection in daylight. They and ε are means over polarisations. The film is free-standing and has that mean ε, and the sunlight is AM1.5G. The sphere is far smaller than the wavelength, and a value for a range is a mean over photon energy.", "The lowest plasmon is taken as the first energy at which ε₁ rises through zero with an ε₂ under 2, or under 5 if that zero is sharp. The strongest peak of energy loss can lie far higher. Over 8 eV ε₁ often grazes zero, so the plasmon can be many eV wide, and another zero could have counted. Its energy hasn't been tested against measurement."], "structure": {"cell": {"a": 3.261, "b": 12.139, "c": 7.57}, "sites": [["Pt", "4c", 0, 0.4596, 0.25], ["Pt", "8f", 0, 0.3404, 0.5579], ["Si", "4a", 0, 0, 0], ["Si", "4c", 0, 0.2575, 0.25]], "relaxed_in": "r²SCAN", "starting_structure": "a calculated one from the Alexandria database"}, "values": {"unscreened_plasma_energy_of_free_electrons_eV": 5.6, "least_unscreened_plasma_energy_over_polarisations_eV": 4.31, "polarisation_of_plasmon_and_onset": "along a", "lowest_plasmon_eV": 21.36, "interband_onset_eV": null, "reflectance_percent": {"450 nm": 47, "550 nm": 49, "633 nm": 54, "650 nm": 55}, "permittivity_at_633_nm": {"ε1": -1.6, "ε2": 17}, "interband_ε2": {"0.5 eV": 31, "0.75 eV": 19, "1 eV": 18, "1.25 eV": 21, "1.5 eV": 20, "2 eV": 16, "3 eV": 13, "5 eV": 8.7}, "plasmonic_quality_−ε1/ε2_at_633_nm": 0.1, "colour_CIELAB": {"L*": 76, "a*": 3, "b*": 3, "C*": 4}, "sunlight_absorbed_by_an_opaque_piece_percent": 43, "daylight_through_a_10_nm_film_percent": 31, "width_of_hyperbolic_range_eV": 0.0, "absorption_of_a_small_sphere_in_water_um2_per_um3": {"400 to 700 nm": 16, "700 to 1350 nm": 5.7}, "mean_interband_ε2_from_800_to_2500_nm": 21}, "ground_state": {"method": "r²SCAN", "program": "dft", "energy_above_hull_meV_per_atom": 71, "magnetic_order": "none"}, "notes_on_the_results": {"notes": ["The free electrons' plasma energy is 5.60 eV (7.2 along a, 4.8 along b and 4.3 along c). The plasmon is given for light polarised along a, where the crystal conducts best. That polarisation's ε₁ first rises through zero at 4.19 eV, but with an ε₂ of 6.6 that is too damped to count as a plasmon. The lowest zero that is sharp, or has little loss, is the plasmon at 21.36 eV.", "For light polarised along a, the ε₂ of the transitions between bands is already over 1 at 0.3 eV, the lowest energy that is looked at, so no onset is given. A clear window, in which it stays under 1 just above the plasmon, is looked for only where the plasmon lies under 5 eV.", "At 633 nm, by axis, ε is −11 + 16i along a, 3.8 + 13i along b and 1.9 + 21i along c. Depending on the polarisation, it reflects 66% along a, 43% along b and 53% along c, a contrast of 23 points.", "The absorption of a small sphere of it in water has no strong, clear peak between 0.5 and 5 eV, but rises to 47 μm² per μm³ by 5 eV. The sphere's plasmon needs ε₁ near −3.5 and a small ε₂.", "From 0.85 eV to 4.18 eV, ε₁ is negative for one polarisation and positive for another, and that is the widest of several such stretches. But to count as hyperbolic it has to be larger in size than ε₂ in both, and no such range is 0.05 eV wide. Within that stretch it comes nearest at 1.08 eV, where ε is −28 + 22i along a, −8.1 + 20i along b and 13 + 21i along c."]}, "run_times": {"this_property": ["r²SCAN single point with independent-particle optics (10 atoms, 432 k-points, 76 empty bands): 50 min on 4 vCPUs (AMD EPYC)."]}}